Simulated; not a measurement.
{"formula": "MgCdSi2P4", "space_group": "I-4", "property": "effective masses", "method": {"name": "r²SCAN without spin–orbit coupling or phonons, as the bare bands' conductivity masses, averaged over each edge's carriers at 300 K", "program": "The DFT code and BoltzTraP2 26.3.1", "known_error": "In our tests against HSE06 with spin–orbit coupling, r²SCAN's mean masses were 8% off for the electrons of 12 semiconductors and 13% off for the holes of nine, which were mostly too light."}, "notes": ["A carrier's mass is the harmonic mean over directions.", "The distance to the next band is the least at one k-point, among the states within 0.1 eV of the edge.", "The remaining notes are on the crystal's structure and ground state.", "The gap in r²SCAN is typically 20 to 30% too narrow, by our tests."], "structure": {"cell": {"a": 5.703, "c": 10.351}, "sites": [["Mg", "2a", 0, 0, 0], ["Cd", "2c", 0, 0.5, 0.25], ["Si", "2b", 0, 0, 0.5], ["Si", "2d", 0, 0.5, 0.75], ["P", "8g", 0.2057, 0.253, 0.6232]], "relaxed_in": "r²SCAN", "starting_structure": "a calculated one from the Open Quantum Materials Database"}, "values": {"electron_mass_mₑ": 0.4, "electron_masses_by_direction_mₑ": {"in the ab plane": 0.34, "along c": 0.59}, "electron_density_of_states_mass_mₑ": 0.41, "effective_density_of_conduction_states_at_300_K_per_cm3": 6.6e+18, "conduction_bottom_at": "Γ", "distance_to_the_next_conduction_band_eV": 0.75, "hole_mass_mₑ": 0.64, "hole_masses_by_direction_mₑ": {"in the ab plane": 0.7, "along c": 0.55}, "hole_density_of_states_mass_mₑ": 0.7, "effective_density_of_valence_states_at_300_K_per_cm3": 1.5e+19, "valence_top_at": "Γ", "distance_to_the_next_valence_band_eV": 0.15}, "ground_state": {"method": "r²SCAN", "program": "dft", "energy_above_hull_meV_per_atom": 0, "magnetic_order": "none"}, "run_times": {"this_property": ["r²SCAN single point with band energies (8 atoms, 4×4×4 k-mesh, bands at 48 k-points): 7 s on 4 vCPUs (AMD EPYC).", "r²SCAN single point with band energies, 5 runs (8 atoms, 4×4×4 k-mesh): from 8 s (bands at 264 k-points) to 18 s (bands at 320 k-points) on 16 vCPUs, summing to 70 s.", "BoltzTraP2, band interpolation and Boltzmann transport (8 atoms, 4 bands, 833 irreducible k-points): 32 s on 4 vCPUs (AMD EPYC).", "Together these used 21 vCPU-minutes."]}}